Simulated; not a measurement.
{"formula": "La2Rh3PtP4", "space_group": "P-4m2", "property": "magnetic moments under pressure", "method": {"name": "r²SCAN, from cells of slightly less and more volume with the shape and atoms relaxed, at 0 K", "program": "dft", "known_error": "In our tests of r²SCAN on three strongly magnetic metals, the net moment's fall with pressure was within 12% of the measured one in two of them, but three times too small in YFe₂, and in 29 crystals whose d ln m/d ln V was 1 or more, another meta-GGA found no magnetic order in half, and typically differed by a factor of two in the rest."}, "notes": ["The values leave out spin–orbit coupling.", "The remaining notes are on the crystal's structure and ground state.", "The magnetic orders were compared without spin–orbit coupling, which is strong on Rh, and can change which is lowest."], "caution": "The crystal's structure or ground state is in some doubt; see the notes after the results.", "values": {"log_moment_slope_with_log_volume": 1.94, "hydrostatic_bulk_modulus_GPa": 158}, "structure": {"cell": {"a": 4.231, "c": 9.608}, "sites": [["La", "2g", 0, 0.5, 0.2575], ["Rh", "1a", 0, 0, 0], ["Rh", "2g", 0, 0.5, 0.6086], ["Pt", "1b", 0.5, 0.5, 0], ["P", "1c", 0.5, 0.5, 0.5], ["P", "1d", 0, 0, 0.5], ["P", "2g", 0, 0.5, 0.8596]], "relaxed_in": "r²SCAN", "starting_structure": "a calculated one from the Alexandria database"}, "ground_state": {"method": "r²SCAN", "program": "dft", "energy_above_hull_meV_per_atom": 39, "magnetic_order": "antiferromagnetic", "kind_of_order_is_decided_in_this_method": false}, "notes_on_the_results": {"notes": ["With 2% less and more volume (steps of 0.02 in ln V), and the shape and atoms relaxed, in the same magnetic order, the pressure changes by +3.30 and −3.00 GPa, which is a bulk modulus of 158 GPa. Each 1% of volume changes a by 0.36% and c by 0.28%.", "The integral of the spin density's size, which is 0.09 μB per atom, changes by −4.61% when squeezed and by +3.14% when stretched, so d ln m/d ln V is 1.94.", "The remaining notes are on the crystal's structure and ground state.", "The magnetic order is undecided, since the lowest states are too close to rank with confidence. DFT often gives a metal weak moments that the real one lacks, so this one's may not be real."]}, "run_times": {"this_property": ["r²SCAN relaxation in a fixed cell, 5 runs (20 atoms, 288 k-points, spin-polarised): from 31 s (3 steps) to 2.1 min (4 steps) on 16 vCPUs, summing to 4.9 min."]}}